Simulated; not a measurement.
{"formula": "Sc6Se2S", "space_group": "P2_1/c", "property": "electric field gradients and quadrupole couplings", "method": {"name": "r²SCAN", "program": "dft", "known_error": "In our tests on 74 crystals, 83 quadrupole couplings of various elements lay typically 10% from the measured ones, and within 25% four times in five, though small ones can be far off."}, "notes": ["The gradients are for atoms at rest. Vzz is the tensor's principal value of largest size. A coupling is the size of eQVzz/h, for the isotope's tabulated quadrupole moment Q (Stone, IAEA, INDC(NDS)-0833, 2021). A site's number counts its element's sites in the structure's order."], "caution": "Some of these results are doubtful; see the notes after them.", "structure": {"cell": {"a": 6.146, "b": 6.764, "c": 10.569, "beta": 121.1}, "sites": [["Sc", "4e", 0.0812, 0.0343, 0.258], ["Sc", "4e", 0.2122, 0.6656, 0.062], ["Sc", "4e", 0.4, 0.1978, 0.0529], ["Se", "4e", 0.3449, 0.1292, 0.7769], ["S", "2a", 0, 0, 0]], "relaxed_in": "r²SCAN", "starting_structure": "a calculated one from the Alexandria database"}, "values": {"sites": {"Sc1": {"Vzz_1e21_V_per_m2": 2.53, "asymmetry": 0.81, "Vzz_axis": "at 81° to its shortest bond (to S)", "isotope": "45Sc", "quadrupole_coupling_size_MHz": 13.5, "highest_NQR_line_MHz": 2.68}, "Sc2": {"Vzz_1e21_V_per_m2": 3.21, "asymmetry": 0.13, "Vzz_axis": "at 67° to its shortest bond (to S)", "isotope": "45Sc", "quadrupole_coupling_size_MHz": 17.1, "highest_NQR_line_MHz": 3.65}, "Sc3": {"Vzz_1e21_V_per_m2": 2.57, "asymmetry": 0.91, "Vzz_axis": "towards a neighbouring Se", "isotope": "45Sc", "quadrupole_coupling_size_MHz": 13.7, "highest_NQR_line_MHz": 2.67}, "Se": {"Vzz_1e21_V_per_m2": 3.81, "asymmetry": 0.22}, "S": {"Vzz_1e21_V_per_m2": 1.98, "asymmetry": 0.54, "isotope": "33S", "quadrupole_coupling_size_MHz": 3.32, "highest_NQR_line_MHz": 1.74}}}, "ground_state": {"method": "r²SCAN", "program": "dft", "energy_above_hull_meV_per_atom": 64, "magnetic_order": "none"}, "notes_on_the_results": {"notes": ["At Se and S, a coarser mesh of k-points may change the gradient by up to a quarter, or by 0.04 × 10²¹ V/m² where it is small.", "Where the asymmetry is near 1, Vzz's sign and axis say little."]}, "run_times": {"this_property": ["r²SCAN single point with electric field gradients, 2 runs (18 atoms): 21 s (252 k-points) and 41 s (528 k-points) on 16 vCPUs (AMD EPYC)."]}}